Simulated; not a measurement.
{"formula": "CaVO2", "space_group": "R-3m", "property": "surface energy and band edges", "of": {"face": "(0 1 -1 5)", "termination": "half a plane of O, with half a plane of V at 0.61 Å, half a plane of O at 1.20 Å and Ca at 1.62 Å beneath it as cut"}, "method": {"name": "r²SCAN+U (U = 1 eV on V) on a slab, with HSE06 for the band edges that are marked so", "program": "dft", "known_error": "Magnets with a gap are untested, and on ten faces of other crystals ionisation energies were on average 0.8 eV too low in r²SCAN and 0.4 eV off in HSE06, and up to 1.7 and 1.1 too low. No slab in those tests had a U."}, "notes": ["The slab was started in the crystal's magnetic order, and no other was tried at the face.", "The band edges are the crystal's own, and leave out the face's states in the gap.", "The moments are sizes, for each element's outermost atoms, however deep those lie. Each is within a sphere whose radius is about 0.4 of its atom's shortest bond, so a change in that bond at the face changes the value by that alone.", "The cut isn't flat, but goes round some atoms.", "The cut breaks 17.8 V–O (2.19 to 2.21 Å) and 13.4 Ca–O (2.34 Å) bonds per nm², for the two new faces together.", "With a U, the d or f electrons at a face may have several states, and no other was sought.", "The slab is bare and stoichiometric. A learned potential (PET-OMat) chose its cut and starting positions, from which r²SCAN+U relaxed it, with its middle held. A reconstruction may have been missed.", "The remaining notes are on the crystal's structure and ground state.", "In our tests on oxides, the gap in r²SCAN with a U missed measured ones by 0.5 eV on average, and was about as often too wide as too narrow.", "r²SCAN+U can choose the wrong magnetic order, or give one to a crystal that really has none."], "caution": "The crystal's structure or ground state is in some doubt; see the notes after the results.", "values": {"surface_energy_J_per_m2": 1.74, "ionisation_energy_eV": 3.7, "electron_affinity_eV": 1.15, "ionisation_energy_hse06_eV": 4.14, "electron_affinity_hse06_eV": 0.79, "gap_at_face_eV": 1.36, "empty_surface_states_below_conduction_bottom_eV": 1.19, "tensile_surface_stress_averaged_over_directions_N_per_m": 0.0, "outer_atoms_move_out_from_slab_middle_A": {"O": -0.25}, "moment_within_spheres_of_topmost_atoms_μB": {"V": 1.34}, "their_moment_within_spheres_in_the_crystal_μB": {"V": 2.2}}, "structure": {"cell": {"a": 3.229, "c": 15.419}, "sites": [["Ca", "3a", 0, 0, 0], ["V", "3b", 0, 0, 0.5], ["O", "6c", 0, 0, 0.2422]], "relaxed_in": "r²SCAN+U (U = 1 eV on V)", "starting_structure": "a calculated one from the Open Quantum Materials Database", "slab": {"atoms": 128, "thickness_A": 16.5, "surface_cell": {"a": 8.44, "b": 10.68, "gamma": 95.8}}}, "ground_state": {"method": "r²SCAN+U", "program": "dft", "energy_above_hull_meV_per_atom": 26, "magnetic_order": "antiferromagnetic"}, "notes_on_the_results": {"notes": ["The remaining notes are on the crystal's structure and ground state.", "The lowest calculated mixture of competing phases rests on the fitted energy of V, with which that metal's compounds are usually off by 0.1 eV for each of its atoms, and seldom by over 0.3. Alloys and other metal-rich compounds of V are left out in r²SCAN+U, and one of them might lower the mixture.", "In rougher runs, whose k-points may differ, another magnetic order has nearly the lowest one's energy, and a gap in r²SCAN+U that is about 0.4 eV narrower.", "A non-collinear magnetic order, of which none was calculated, is likely to be lower.", "In its magnetic order, a distortion strains the crystal by up to 0.4% and shifts atoms by up to 0.03 Å, which is averaged out in the structure that is given."]}, "run_times": {"this_property": ["The learned potential PET-OMat, first guess at the structure, which DFT may not use (16 atoms): 7 s on 4 vCPUs (Intel Xeon).", "The learned potential PET-OMat, screening and relaxations of candidate slabs, 4 runs: from 33 s (at most 96 atoms, 1 face) to 82 s (at most 200 atoms, 2 faces) on 16 vCPUs, summing to 4.2 min.", "r²SCAN+U relaxation in a fixed cell, 8 runs (spin-polarised, cell with vacuum): from 24 s (48 atoms, 9 k-points, 6 steps) to 7.5 min (80 atoms, 15 k-points, 5 steps) on 16 vCPUs (AMD EPYC), summing to 19 min.", "r²SCAN+U single point, 13 runs (spin-polarised): from 26 s (48 atoms, 9 k-points, cell with vacuum) to 5.9 min (80 atoms, 24 k-points, cell with vacuum) on 16 vCPUs (AMD EPYC), summing to 22 min.", "r²SCAN+U single point, 2 runs (16 atoms, spin-polarised): 21 s (72 k-points) and 25 s (200 k-points) on 4 vCPUs (AMD EPYC).", "r²SCAN+U single point with band energies, 4 runs (spin-polarised, cell with vacuum): from 2.5 min (80 atoms, 25 k-points, bands at 20 k-points) to 11 min (80 atoms, 24 k-points, bands at 29 k-points) on 16 vCPUs (AMD EPYC), summing to 27 min.", "r²SCAN+U single point with band energies (16 atoms, 40 k-points, bands at 1 k-point, spin-polarised): 19 s on 4 vCPUs (AMD EPYC).", "HSE06 single point with band energies (16 atoms, 40 k-points, bands at 4 k-points, spin-polarised): 47 s on 16 vCPUs (Intel Xeon).", "HSE06 single point, 3 runs (48 atoms, spin-polarised, cell with vacuum): from 45 min (6 k-points) to 74 min (9 k-points) on 16 vCPUs (AMD EPYC), summing to 2.9 h.", "HSE06 single point (80 atoms, 4 k-points, spin-polarised, cell with vacuum): 2.2 h on 32 vCPUs (AMD EPYC).", "Together these used 136 vCPU-hours.", "These runs were for 4 cuts of its faces together."]}}